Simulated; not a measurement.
{"formula": "CaMg3Ni", "space_group": "Cmmm", "property": "relaxed structure and formation energy", "method": {"name": "r²SCAN", "program": "dft", "known_error": "On alloys and other crystals with few anions or none in our tests, it missed measured formation enthalpies by 0.05 eV per atom and volumes by 1.5% on average. Its competing phases and elements may have used any of our builds. Put on one zero, their energies agreed within 0.13 meV per atom in nine of ten, but about one magnetic run in fifty ended in another state."}, "notes": ["A learned potential took the relaxation's first steps, and DFT finished it. No distortion of lower symmetry was looked for, except any that an order of spins or orbitals brings, so the crystal may be unstable against one.", "The hull is built from a list of measured and predicted phases of these elements, in the same method. Most of those were relaxed by a learned potential and then loosely by DFT, which in a few left the potential's cell as it was.", "In our tests the cohesive energies of 22 transition metals missed by 0.4 eV per atom on average, and a compound carries its elements' errors in proportion.", "The states at the Fermi level are averaged over about 0.1 eV.", "A label such as Mg1 counts that element's sites, in the structure's order.", "The formation energy is relative to fcc Ca, hcp Mg and ferromagnetic fcc Ni.", "Our list of phases has no other structure of this formula, so none was compared."], "values": {"formation_energy_eV_per_atom": -0.094, "energy_above_hull_meV_per_atom": 43, "cohesive_energy_eV_per_atom": 2.47, "band_gap_eV": 0.0, "states_at_fermi_level_per_eV_per_atom": 0.57, "unenhanced_sommerfeld_coefficient_mJ_per_K2_per_mol_of_atoms": 1.35, "density_g_per_cm3": 2.57, "volume_Å3_per_atom": 22.2, "magnetic_order": "none", "dimensions_of_bonding": 3, "is_polar": false, "nearest_neighbours_Å": {"Mg–Ni": 2.6, "Ca–Ni": 3.01}, "neighbours": {"Ca": "2 Ni at 3.01 Å (62° apart) and 11 Mg at 3.31 to 3.72 Å", "Mg1": "2 Ni at 2.67 Å (180° apart), 8 Mg at 3.08 Å and 2 Ca at 3.72 Å", "Mg2": "4 Ni at 2.60 Å, 4 Mg at 2.96 Å and 4 Ca at 3.31 Å [icosahedron]", "Mg3": "2 Ni at 2.76 Å, 6 Mg at 2.96 to 3.38 Å and 4 Ca (2 at 3.46 and 2 at 3.47 Å)", "Ni": "7 Mg (2 at 2.60, 1 at 2.67 and 4 at 2.76 Å), 2 Ca at 3.01 Å and 1 Ni at 3.11 Å"}, "lowest_mixture_of_other_formulas": [{"formula": "CaMg2", "space_group": "P6_3/mmc", "share_of_atoms": 0.6, "formation_energy_eV_per_atom": -0.131, "structure_is_from": "the Materials Project"}, {"formula": "Mg2Ni", "space_group": "P6_222", "share_of_atoms": 0.2, "formation_energy_eV_per_atom": -0.123, "structure_is_from": "the Materials Project"}, {"formula": "MgNi2", "space_group": "P6_3/mmc", "share_of_atoms": 0.2, "formation_energy_eV_per_atom": -0.167, "structure_is_from": "the Materials Project"}], "energy_above_that_mixture_meV_per_atom": 43}, "structure": {"cell": {"a": 8.453, "b": 12.591, "c": 4.172}, "sites": [["Ca", "4i", 0, 0.2957, 0], ["Mg", "2a", 0, 0, 0], ["Mg", "2c", 0.5, 0, 0.5], ["Mg", "8q", 0.199, 0.1201, 0.5], ["Ni", "4g", 0.3161, 0, 0]], "relaxed_in": "r²SCAN", "before_relaxation": {"source": "a calculated one from the Alexandria database", "space_group": "Cmmm", "cell": {"a": 8.509, "b": 12.674, "c": 4.158}, "sites": [["Ca", "4i", 0, 0.2958, 0], ["Mg", "2a", 0, 0, 0], ["Mg", "2c", 0.5, 0, 0.5], ["Mg", "8q", 0.1996, 0.1221, 0.5], ["Ni", "4g", 0.3135, 0, 0]]}}, "notes_on_the_results": {"notes": ["The relaxed crystal is itself among the listed phases, one from Alexandria.", "No lower state came from starting with parallel or opposed spins."]}, "run_times": {"relaxation_and_ground_state": ["The learned potential PET-OMat, first guess at the structure, which DFT may not use (10 atoms): 10 s on 4 vCPUs (Intel Xeon).", "r²SCAN single point, 9 runs (10 atoms): from 9 s (144 k-points, light settings) to 31 s (144 k-points, spin-polarised, light settings) on 4 vCPUs (AMD EPYC), summing to 2.7 min.", "r²SCAN single point, 4 runs (20 atoms, spin-polarised, light settings): from 14 s (72 k-points) to 23 s (160 k-points) on 16 vCPUs (AMD EPYC), summing to 66 s.", "r²SCAN relaxation, 2 runs (10 atoms): 8 s (180 k-points, 5 steps) and 12 s (384 k-points, 4 steps) on 16 vCPUs (AMD EPYC).", "r²SCAN single point with band energies (10 atoms, 224 k-points, bands at 168 k-points): 8 s on 16 vCPUs (AMD EPYC).", "Together these used 37 vCPU-minutes."]}}